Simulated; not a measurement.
{"formula": "Sc2TeO6", "space_group": "P4_2/mnm", "property": "point defect", "of": {"defect": "C on O's site", "site": ["O", "4f", 0.2889, 0.2889, 0]}, "method": {"name": "r²SCAN supercell at one k-point, searched from several starting structures in PBEsol, relaxed in VASP, given its energies by single points in our DFT code, corrected for its size, and set against HSE06's band edges", "program": "VASP 6.6.1 for the supercells' structures, with our DFT code for their energies, our DFT code for the band edges and the permittivity, and pydefect 0.10.1 for the correction", "known_error": "Twenty-four acceptors' levels were 0.26 eV from measured ones on average, and mostly too deep; formation energies were 0.5 eV off for Schottky and Frenkel pairs, nearly all in halides, and a like calculation of neutral oxygen vacancies was 0.8 eV off. All those tests but the oxygen vacancies' had VASP's energies for the supercells, and not our DFT code's. The cells weren't relaxed again in our DFT code, which would usually change the energies only slightly. A capture's relaxation and emission peak are more sensitive to that."}, "notes": ["The remaining notes are on the crystal's structure and ground state.", "The gap in r²SCAN is typically 20 to 30% too narrow, by our tests."], "structure": {"cell": {"a": 4.739, "c": 9.46}, "sites": [["Sc", "4e", 0, 0, 0.3351], ["Te", "2a", 0, 0, 0], ["O", "4f", 0.2889, 0.2889, 0], ["O", "8j", 0.3117, 0.3117, 0.3463]], "relaxed_in": "r²SCAN", "starting_structure": "a calculated one from the Alexandria database"}, "values": {"host_band_gap_eV": 4.35, "stable_charges": [4, 2, 1, -2], "further_charges_may_be_stable": true, "transition_levels": [{"charges": "+4/+2", "above_valence_band_eV": 1.98, "below_conduction_band_eV": 2.37}, {"charges": "+2/+1", "above_valence_band_eV": null, "below_conduction_band_eV": null}, {"charges": "+1/-2", "above_valence_band_eV": 2.9, "below_conduction_band_eV": 1.45}], "formation_energy_with_fermi_level_at_valence_band_top_eV": {"+4": -2.78, "+3": -0.52, "+2": null, "+1": 3.57, "0": 7.17, "-1": 9.42, "-2": 12.26}, "formation_energy_with_fermi_level_in_mid_gap_eV": 5.51, "growth_for_these_energies": {"favours_the_defect": "most", "chemical_potentials_from_elements_at_0_K_eV": {"C": -1.37, "O": -1.36}, "in_equilibrium_with": ["solid Sc₆TeO₁₂ (structure by analogy)", "solid CO₂ from the Materials Project", "solid Sc₂Te₅O₁₃ from the Materials Project"]}, "unpaired_electrons": {"+4": 0, "+2": 0, "+1": 1, "-2": 0}, "capture_of_a_carrier": {"charge_before": 3, "captures": "hole", "zero_phonon_line_eV": 2.26, "relaxation_energy_eV": 1.65, "mean_phonon_energy_meV": null, "huang_rhys_factor": null, "classical_barrier_to_nonradiative_capture_eV": null, "emission_peak_if_radiative_eV": null, "emission_width_at_300_K_eV": null}}, "ground_state": {"method": "r²SCAN", "program": "our DFT code", "energy_above_hull_meV_per_atom": 11, "magnetic_order": "none"}, "notes_on_the_results": {"notes": ["Charges from +4 to −2 were calculated, in a supercell of 72 atoms whose images lie 9.5 Å apart. There, at one mean-value k-point, away from Γ, VASP relaxed 28 defect structures with PBEsol, and then, with r²SCAN, the best at each charge that the defect held. A relaxation stops, often at its first step in the second functional, once it is predicted to gain under 4 meV more in the first or 8 meV in the second, and that gain is counted. One that runs out of steps may have up to 50 meV left. The size correction (after Kumagai and Oba) uses a static permittivity of 14.7 to 15.6 by axis. Of two sites it is on the one that is lowest at a charge of −2, by 0.07 eV in PBEsol. Its other charges were started only there, and on another site its levels may differ.", "Aligned by the mean electrostatic potential, HSE06's valence-band top lies 0.79 eV below r²SCAN's, and its conduction-band bottom 0.48 eV above r²SCAN's, whose gap is 3.08 eV with the supercell's settings. These values leave out spin–orbit coupling, which hardly changes the ground state's gap. Unless it is said below, a deep level stays put while those edges move, so its depth changes by that edge's shift.", "The formation energies and levels are from single points in our DFT code with r²SCAN, at the same k-point, on the structures that VASP relaxed: the perfect cell's and the defect's at charges of +4, +3, +2, +1, 0, −1 and −2. The elements' energies are our DFT code's too, as the chemical potentials are. The structures, the spins, the orbitals that decide which states count and the relaxation that follows a capture are VASP's. So are r²SCAN's own gap and band edges above, and the energy by which the perfect crystal traps a carrier, which therefore compares only roughly with the energies here.", "The level (+4/+2) takes more than one electron at once (negative U), and there the charge +3 lies 0.29 eV higher. The level (+1/−2) takes more than one electron at once (negative U), and there the charge 0 lies 0.70 eV higher and −1 lies 0.06 eV higher.", "At a charge of −2, it has 3 O at 1.28 Å, where O had 1 Te at 1.94 Å and 2 Sc at 2.11 Å (of which 2 Sc are now 2.64 to 4.31 Å away and 1 Te is now 3.11 Å away), and lies 2.3 Å off the site, and 2 O atoms have moved 0.9 to 1.1 Å off their sites. At a charge of +1, with one unpaired electron and 71% of the atoms' spin on one Te and three O, it has 3 O at 1.27 to 1.30 Å, where O had 1 Te at 1.94 Å and 2 Sc at 2.11 Å (of which 2 Sc are now 2.66 to 4.21 Å away and 1 Te is now 3.08 Å away), and lies 2.3 Å off the site, and 2 O atoms have moved 0.8 to 1.0 Å off their sites. At a charge of +2, it has 3 O at 1.27 to 1.33 Å, where O had 1 Te at 1.94 Å and 2 Sc at 2.11 Å (of which 2 Sc are now 2.71 to 4.05 Å away and 1 Te is now 3.05 Å away), and lies 2.2 Å off the site, and one O atom has moved 1.0 Å towards the defect's site. At a charge of +4, it has 3 O at 1.28 to 1.32 Å, where O had 1 Te at 1.94 Å and 2 Sc at 2.11 Å (of which 2 Sc are now 2.73 to 3.34 Å away and 1 Te is now 2.89 Å away), and lies 1.9 Å off the site, and one O atom has moved 2.5 Å towards the defect's site.", "At a charge of +3 the defect can capture a hole from the valence-band top, which frees 2.26 eV. The atoms then rearrange, by 19.5 amu^½ Å in mass-weighted distance, and give 1.65 eV to phonons, so the emission peaks at 0.61 eV. An atom moves by 1.5 Å or more, so that distance is too long if a like site lies nearer. By the forces that set off that motion, the phonons' mean energy is 49 meV, and so the Huang–Rhys factor is 34. That makes the band 0.67 eV wide at half its height in the cold, and 0.78 eV at 300 K. The two states' parabolas cross 0.06 eV up, which is the classical barrier to capture without light. Any error in HSE06's gap passes into these energies. This capture is at the level (+4/+3), 2.26 eV above the valence-band top and 2.09 eV below the conduction-band bottom. That isn't among the levels above, since the state at a charge of +3 misses being stable by 0.29 eV where it comes nearest. In that state, with one unpaired electron and 73% of the atoms' spin on one Te and three O, it has 3 O at 1.26 to 1.33 Å, where O had 1 Te at 1.94 Å and 2 Sc at 2.11 Å (of which 2 Sc are now 2.70 to 4.14 Å away and 1 Te is now 3.10 Å away), and lies 2.2 Å off the site, and one Sc atom has moved 0.8 Å away from the defect's site. One pair of parabolas doesn't describe so long a move, so the phonons' energy, the Huang–Rhys factor and the barrier can't be trusted. By these energies so much of what the capture frees goes to phonons that it would hardly give light, so its peak and width are only for information. The hole is taken from its band's edge, though by this method it first traps itself in this crystal, by 0.31 eV, which would lower the zero-phonon line by as much. In our tests in GaN, this method's emission peaks were 0.15 to 0.9 eV too low.", "O₂ is taken as no richer than at 1000 K and 1 bar, and all else is at 0 K. With the Fermi level near enough to the valence-band top its energy may be below zero, and if so it would form until it had pushed the Fermi level back.", "The size correction reaches 2.2 eV, so the energy at a charge of +4 is less sure. No charge more positive than +4 was calculated, though it may reach one, so a level may be missing, and the formation energy too high. At a charge of −2, +1 and +2 it has moved so far that it is really an interstitial beside a vacancy. Only the nearest neighbours are listed, so longer bonds may be left out. HSE06 often makes so wide a gap too narrow, by a few tenths of an eV or, in the widest, by over 2 eV, so levels may lie further from one edge or both than is given, and one just inside the true gap may be missed. The edges' error also passes into the formation energies of charged states, and of those with a shallow or localised carrier.", "At one or more charges, the potentials at the distant atoms, on which the correction for the supercell's size is aligned, disagree among themselves. So that correction is unusually uncertain there, and the values that it's likeliest to spoil aren't given.", "The remaining notes are on the crystal's structure and ground state.", "The crystal lies 11 meV per atom above another structure of this formula, one from the Materials Project in space group P321."]}, "run_times": {"this_property": ["Our DFT code, r²SCAN single point (18 atoms, 75 k-points): 12 s on 4 vCPUs (Intel Xeon).", "Our DFT code, HSE06 single point with band energies (18 atoms, 32 k-points, bands at 1 k-point): 21 s on 16 vCPUs (AMD EPYC).", "Our DFT code, r²SCAN single point with band energies (18 atoms, 108 k-points, bands at 4 k-points): 21 s on 4 vCPUs (Intel Xeon).", "Our DFT code, r²SCAN DFPT Γ-point phonons, permittivity and Born charges with their ground state (18 atoms, 75 k-points, further k-points of its own for the field's response): 21 s on 16 vCPUs (AMD EPYC).", "pydefect, finite-size charge corrections, 31 runs: 1 to 3 s each on 4 vCPUs (AMD EPYC), summing to 70 s.", "Our DFT code, r²SCAN single point, 8 runs (72 atoms, 1 k-point): from 68 s (charged cell) to 2.4 min (spin-polarised) on 4 vCPUs (Intel Xeon), summing to 13 min.", "Its runs, timed or not, include those on the perfect crystal, and any on an element, but not those behind its hull of competing phases."]}}